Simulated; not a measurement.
{"formula": "HgTeO3", "space_group": "P-1", "property": "Bader charges", "method": {"name": "r²SCAN, with Bader's analysis of the density", "program": "our DFT code", "known_error": "In our tests on over 100 crystals, our DFT code's and VASP's mean charges of an element differed by 0.01 e in the median, and by about 0.3 e at most, in perchlorates, where our DFT code's match a calculation with all the electrons."}, "notes": ["Sites are numbered by element in the order of the structure's list, and are given only where an element's atoms differ by 0.05 e or more.", "A Bader charge is not an oxidation state: in a salt it's usually smaller, and in an alloy it also counts how the atoms share the space.", "Our own script averages the atoms' charges, and gives any maximum of the density on a bond between two like atoms of a non-metal or metalloid to those atoms.", "The values leave out spin–orbit coupling.", "The remaining notes are on the crystal's structure and ground state.", "The gap in r²SCAN is typically 20 to 30% too narrow, by our tests."], "caution": "The crystal's structure or ground state is in some doubt; see the notes after the results.", "structure": {"cell": {"a": 6.229, "b": 7.403, "c": 7.597, "alpha": 93.35, "beta": 114.26, "gamma": 92.45}, "sites": [["Hg", "2i", 0.0497, 0.2213, 0.3432], ["Hg", "2i", 0.4324, 0.5615, 0.7324], ["Te", "2i", 0.0046, 0.3474, 0.8238], ["Te", "2i", 0.471, 0.0226, 0.7413], ["O", "2i", 0.2009, 0.5097, 0.362], ["O", "2i", 0.2023, 0.5449, 0.9841], ["O", "2i", 0.2207, 0.3228, 0.6954], ["O", "2i", 0.2523, 0.9598, 0.4854], ["O", "2i", 0.2655, 0.9448, 0.8521], ["O", "2i", 0.3652, 0.1966, 0.2215]], "relaxed_in": "r²SCAN", "starting_structure": "a calculated one from the Materials Project"}, "values": {"mean_charges_e": {"Hg": 1.1, "Te": 2.35, "O": -1.15}, "charges_of_unlike_sites_e": {"O1": -1.14, "O2": -1.19, "O3": -1.12, "O4": -1.19, "O5": -1.14, "O6": -1.11}, "mean_basin_volumes_Å3": {"Hg": 19.5, "Te": 18.2, "O": 13.9}}, "ground_state": {"method": "r²SCAN", "program": "our DFT code", "energy_above_hull_meV_per_atom": 12, "magnetic_order": "none"}, "notes_on_the_results": {"notes": ["The remaining notes are on the crystal's structure and ground state.", "Only estimates put some other structures of this formula higher, so one may still be lower. They rest partly on a stored DFT result in our DFT code's r²SCAN+rVV10, shifted by a fit to the scale of our DFT code's r²SCAN, and partly on a structure that a learned potential relaxed, and DFT didn't."]}, "run_times": {"this_property": ["Our DFT code, r²SCAN single point with Bader charges (20 atoms, 144 k-points): 22 s on 16 vCPUs (AMD EPYC)."]}}